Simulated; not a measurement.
{"material": "amorphous H₃₂N₃₁Si₃₀B₇ at 2.419 g/cm³", "nominal_atomic_percent": {"B": 7.0, "H": 32.0, "N": 31.0, "Si": 30.0}, "how_its_cells_were_made": "Learned potentials (NEPs) cooled 6 melts of about 128 atoms (starting temperature 3500 to 3800 K) at 7.8 to 33 K/ps, at the stated density. Of several coolings of each, the amorphous one of lowest energy was annealed by the learned potential PET-MAD. The amorphous ones were 1 from NEP89 and 5 from the NEP fitted to PBEsol. VASP, in r²SCAN+rVV10 without spin, then relaxed each glass's atoms at 0 K. Springs hindered gas molecules from forming while it was hot. The density is an input. So fast a quench leaves far more dangling bonds than a real film has, and the composition may really crystallise or unmix.", "cell": "Number 6 of 6. One cell's values scatter about the glass's.", "atoms_in_the_cell": {"B": 9, "H": 41, "N": 40, "Si": 38}, "structure": {"method": "A learned potential's quench, last relaxed in r²SCAN+rVV10 by our DFT code.", "cubic_cell_side_angstrom": 10.663, "positions_angstrom": {"B": [[5.16, 6.13, 1.91], [7.78, 1.5, 5.47], [6.76, 6.39, 7.76], [5.57, 9.35, 1.19], [9.85, 4.95, 0.98], [3.54, 9.58, 6.8], [7.07, 5.11, 0.66], [5.87, 0.96, 8.34], [4.93, 5.55, 10.11]], "H": [[0.01, 5.61, 0.43], [8.76, 2.05, 5.04], [6.83, 0.49, 8.88], [3.54, 6.0, 6.74], [2.1, 4.15, 5.8], [0.36, 6.95, 2.3], [10.34, 8.36, 4.29], [7.77, 1.54, 6.67], [2.47, 7.23, 4.45], [5.65, 9.25, 2.4], [3.37, 0.44, 4.48], [10.11, 1.82, 3.22], [4.06, 8.96, 4.32], [4.44, 9.02, 0.84], [9.9, 0.06, 3.62], [0.71, 6.41, 4.8], [1.51, 2.01, 1.23], [1.65, 5.22, 8.13], [4.66, 6.84, 5.67], [1.11, 6.93, 6.87], [5.29, 0.19, 3.38], [5.7, 6.93, 7.52], [3.87, 3.32, 2.31], [8.61, 9.93, 7.11], [1.31, 9.72, 3.96], [5.16, 6.6, 9.57], [2.61, 0.14, 2.33], [3.13, 0.33, 0.47], [9.7, 8.15, 7.02], [6.14, 5.2, 7.98], [2.14, 5.87, 2.32], [2.99, 7.2, 8.56], [5.76, 2.9, 2.37], [2.18, 4.43, 3.54], [10.54, 1.12, 1.38], [5.16, 8.5, 8.98], [3.25, 9.14, 9.8], [9.2, 9.65, 8.76], [0.36, 9.83, 5.91], [7.32, 9.4, 8.89], [3.1, 8.51, 6.49]], "N": [[5.81, 0.2, 0.72], [9.11, 6.24, 3.49], [6.78, 5.73, 4.72], [4.61, 6.69, 3.14], [10.41, 2.87, 9.97], [7.52, 2.36, 0.02], [8.56, 4.98, 0.25], [4.46, 2.58, 0.09], [9.36, 7.65, 0.32], [4.0, 2.21, 6.39], [6.18, 4.7, 10.31], [2.34, 2.4, 8.81], [10.59, 3.95, 4.48], [2.64, 10.65, 7.08], [5.98, 2.54, 8.45], [6.39, 2.08, 4.82], [10.36, 3.91, 1.77], [0.63, 9.33, 1.41], [0.83, 8.68, 8.74], [4.58, 4.3, 4.71], [4.49, 0.62, 8.93], [8.1, 3.74, 3.21], [8.31, 8.91, 2.78], [1.72, 7.08, 0.16], [10.08, 6.08, 8.68], [0.16, 3.55, 7.3], [6.62, 8.39, 0.54], [7.42, 6.91, 8.99], [9.22, 5.54, 6.14], [2.08, 4.23, 0.28], [4.29, 5.88, 0.81], [3.96, 4.79, 9.15], [1.31, 1.69, 5.54], [8.04, 7.98, 5.42], [6.61, 5.69, 1.9], [8.35, 3.9, 8.33], [7.69, 1.14, 2.52], [7.64, 0.0, 4.89], [0.2, 0.83, 7.97], [8.63, 10.33, 0.59]], "Si": [[8.84, 6.48, 9.8], [8.46, 10.54, 3.36], [0.61, 2.42, 8.52], [10.35, 10.56, 0.61], [1.03, 0.32, 6.55], [5.98, 3.03, 10.1], [2.6, 5.77, 0.93], [7.7, 6.4, 6.03], [5.84, 0.33, 4.74], [9.64, 4.76, 7.59], [2.98, 1.75, 5.02], [8.18, 8.73, 1.06], [3.22, 3.45, 9.92], [9.74, 3.22, 3.21], [8.72, 3.33, 9.94], [0.86, 3.33, 5.75], [3.37, 3.59, 3.67], [10.17, 5.57, 4.7], [5.48, 10.15, 6.82], [5.1, 5.94, 4.6], [0.82, 3.19, 0.7], [0.31, 7.67, 1.03], [7.38, 0.83, 0.84], [3.04, 5.64, 8.06], [8.97, 7.91, 3.97], [5.35, 3.18, 5.8], [3.43, 1.37, 7.85], [10.54, 10.15, 9.02], [2.2, 8.14, 9.59], [4.42, 0.83, 10.63], [6.92, 2.51, 3.17], [6.53, 8.32, 9.51], [0.06, 7.45, 7.78], [3.39, 7.91, 3.49], [1.9, 9.54, 2.6], [7.61, 5.38, 3.29], [6.75, 3.77, 7.62], [7.58, 9.43, 6.19]]}}, "density": {"method": "It's an input.", "g_per_cm3": 2.42}, "pressure": {"method": "The static pressure at that density, in r²SCAN+rVV10 by our DFT code.", "known_error": "It was within 1.5 GPa of VASP's in 19 films. It depends on the quench, and isn't a prediction of a deposited film's stress.", "gpa": 5.2}, "thermal_conductivity": {"method": "Calculated by the harmonic theory of Allen and Feldman, in r²SCAN+rVV10 without spin, by our plane-wave PAW DFT code. That relaxed the cell's atoms again at its volume, to 0.003 eV/Å, and found its force constants by perturbation theory, at 500 eV and the k-point (¼, ¼, ¼). They were interpolated to 4×4×4 wavevectors, with the long-ranged forces of the Born charges. A mode's diffusivity sums its couplings to the others by the heat flux, and we gave that sum's delta function a Gaussian's standard deviation of 1.9 meV, which is four spacings of the lower half of the modes. The modes have Bose–Einstein statistics, and the structure is frozen at every temperature. Anharmonicity, the long free paths of sound waves, any electrons' heat and a film's interfaces are left out.", "known_error": "It failed its check, and can read far too low. For 17 films of silicon nitride, silicon and carbon at room temperature, it gave a median 0.7 of the measured value, and 0.4 to 1.0 for eight in ten. It told them apart no better than one constant does. Hydrogenated silicon came out at a third of the measured value, and a bulk diamond-like carbon at under a tenth. Three carbon films read 0.8 to 1.5 at room temperature, and 0.4 to 0.9 at 100 K.", "at_300_k_w_per_m_k": 0.869, "along_x_y_and_z_at_300_k_w_per_m_k": [0.876, 0.863, 0.868], "by_temperature_w_per_m_k": {"100 K": 0.364, "150 K": 0.547, "200 K": 0.683, "250 K": 0.787, "300 K": 0.869, "400 K": 0.984, "500 K": 1.06, "600 K": 1.11}}, "dielectric_response": {"method": "Perturbation theory in r²SCAN+rVV10 by our DFT code, on a shifted 2×2×2 mesh, with the ions' part from the harmonic modes at Γ. One soft mode can dominate that part in a cell.", "known_error": "These weren't checked against measurements, and defect levels in a quenched cell's gap can inflate them. In 16 cells the electronic constant was a median 7% above that of a method in VASP, and the static one 11%.", "electronic_dielectric_constant": 4.27, "static_dielectric_constant": 7.14, "mean_born_charges_e": {"B": 1.5, "H": -0.44, "N": -2.46, "Si": 2.71}}, "run_times": ["r²SCAN+rVV10 relaxation, perturbation theory with a field and Allen–Feldman sums in our DFT code (128 atoms): 897 s on 16 vCPUs (AMD EPYC)."]}